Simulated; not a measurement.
{"formula": "Li2PdBr5", "space_group": "Cmcm", "property": "optical response and colour of a metal", "method": {"name": "r²SCAN+rVV10", "program": "dft", "known_error": "In our tests on 21 metals, its reflectance near 633 nm missed the measured one by 4 percentage points in the median, but by 19 to 28 in copper, TiN and AuAl₂, and in an earlier test by 38 in VN."}, "notes": ["The spectrum is that of independent particles, without local fields or spin–orbit coupling. The free electrons' damping isn't calculated, but taken as 0.1 eV. The transitions between bands are smeared by 0.1 eV, and their lifetimes, which would smooth peaks and dips, are left out.", "A reflectance is a flat surface's at normal incidence, and the colour is that of its mirror reflection in daylight. They and ε are means over polarisations. The film is free-standing and has that mean ε, and the sunlight is AM1.5G. The sphere is far smaller than the wavelength, and a value for a range is a mean over photon energy. The dip is the lowest clear local minimum from 390 to 750 nm, and its place is only rough.", "The lowest plasmon is taken as the first energy at which ε₁ rises through zero with an ε₂ under 2, or under 5 if that zero is sharp. The strongest peak of energy loss can lie far higher."], "caution": "Some of these results are doubtful; see the notes after them.", "structure": {"cell": {"a": 5.335, "b": 12.808, "c": 12.005}, "sites": [["Li", "8f", 0, 0.178, 0.0644], ["Pd", "4c", 0, 0.7994, 0.25], ["Br", "4c", 0, 0.2915, 0.25], ["Br", "8f", 0, 0.0614, 0.6104], ["Br", "8f", 0, 0.3334, 0.5958]], "relaxed_in": "r²SCAN+rVV10", "starting_structure": "a calculated one from the Alexandria database"}, "values": {"unscreened_plasma_energy_of_free_electrons_eV": 2.37, "least_unscreened_plasma_energy_over_polarisations_eV": 0.16, "polarisation_of_plasmon_and_onset": "along a", "lowest_plasmon_eV": 2.4, "interband_onset_eV": 0.49, "width_of_clear_window_above_plasmon_eV": 0.0, "reflectance_percent": {"450 nm": 25, "550 nm": 25, "633 nm": 37, "650 nm": 38}, "permittivity_at_633_nm": {"ε1": 2.0, "ε2": 7.2}, "dip_in_reflectance": {"wavelength_nm": 390, "reflectance_percent": 11}, "interband_ε2": {"0.5 eV": 0.75, "0.75 eV": 1.0, "1 eV": 0.93, "1.25 eV": 1.4, "1.5 eV": 3.4, "2 eV": 6.8, "3 eV": 2.5, "5 eV": 0.92}, "colour_CIELAB": {"L*": 60, "a*": 10, "b*": 8, "C*": 13}, "sunlight_absorbed_by_an_opaque_piece_percent": 63, "daylight_through_a_10_nm_film_percent": 62, "width_of_hyperbolic_range_eV": 1.41, "absorption_of_a_small_sphere_in_water_um2_per_um3": {"400 to 700 nm": 25, "700 to 1350 nm": 15}, "mean_interband_ε2_from_800_to_2500_nm": 1.4}, "ground_state": {"method": "r²SCAN+rVV10", "program": "dft", "energy_above_hull_meV_per_atom": 34, "magnetic_order": "none"}, "notes_on_the_results": {"notes": ["The free electrons' plasma energy is 2.37 eV (4.1 along a, 0.2 along b and 0.4 along c). The plasmon is given for light polarised along a, where the crystal conducts best. With the transitions between bands, the lowest plasmon lies at 2.40 eV, where that polarisation's ε₁ rises through zero and ε₂, with the free electrons' part, is 1.5. By axis, the lowest plasmons are: 2.40 eV along a, none under 8 eV along b and 3.94 eV (a zero at 2.75 eV is too damped) along c.", "Up to 8 eV, the mean ε₂ of the transitions between bands has local peaks of 8.2 at 1.8 eV and 0.99 at 4.9 eV. For light polarised along a, the ε₂ of the transitions between bands first reaches 1 at 0.49 eV. It is over 1 at the plasmon, so no clear window, in which it would stay under 1, opens there.", "At 633 nm, by axis, ε is −1.1 + 1.8i along a, 3.6 + 7.5i along b and 3.4 + 12i along c. Depending on the polarisation, it reflects 37% along a, 31% along b and 41% along c, a contrast of 10 points.", "Between 0.5 and 5 eV, a small sphere of it in water absorbs with its most prominent peak at 3.79 eV, where its cross-section for each volume is 36 μm² per μm³ and ε is −0.66 + 2.9i for the polarisation that absorbs most. The sphere's plasmon needs ε₁ near −3.5 and a small ε₂.", "From 0.3 eV, the lowest energy that is looked at, to 1.71 eV the crystal is hyperbolic: ε₁ is negative for one polarisation and positive for another, and in both larger in size than ε₂. The loss matters least at 0.70 eV, where ε is −29 + 6.4i along a, 7.6 + 0.43i along b and 8.5 + 1.1i along c. Its upper end is set by the positive ε₁, and just beyond it ε is 12 + 13i along c.", "Local fields would change ε most for light polarised perpendicular to its layers. Its free electrons move almost only along one direction. Such a metal often opens a gap by a Peierls distortion, which needs a larger cell or less symmetry than the relaxation allows.", "The remaining notes are on the crystal's structure and ground state.", "In our runs, under 1% of the halogen-rich crystals that began from a measured structure were metals without moments. So the real crystal may distort, split its valences or take moments, and have a gap, though HSE06 seldom opened one in such a metal's own structure."]}, "run_times": {"this_property": ["r²SCAN+rVV10 single point with independent-particle optics (16 atoms, 180 k-points, 90-point k-mesh for the optics, 183 bands, k·p interpolation between the k-points): 68 s on 16 vCPUs (Intel Xeon)."]}}